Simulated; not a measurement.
{"formula": "SrCaZn10", "space_group": "Pmmm", "property": "relaxed structure and formation energy", "method": {"name": "r²SCAN", "program": "dft", "known_error": "On alloys and other crystals with few anions or none in our tests, it missed measured formation enthalpies by 0.05 eV per atom and volumes by 1.5% on average. Its competing phases and elements may have used any of our builds. Put on one zero, their energies agreed within 0.13 meV per atom in nine of ten, but about one magnetic run in fifty ended in another state."}, "notes": ["A learned potential took the relaxation's first steps, and DFT finished it. No distortion of lower symmetry was looked for, except any that an order of spins or orbitals brings, so the crystal may be unstable against one.", "The hull is built from a list of measured and predicted phases of these elements, in the same method. Most of those were relaxed by a learned potential and then loosely by DFT, which in a few left the potential's cell as it was.", "The states at the Fermi level are averaged over about 0.1 eV.", "A label such as Zn1 counts that element's sites, in the structure's order.", "The formation energy is relative to fcc Sr (ferromagnetic in r²SCAN, unlike the real metal; the moments lower that metal by about 8 meV per Sr atom), fcc Ca and hcp Zn.", "Our list of phases has no other structure of this formula, so none was compared."], "structure": {"cell": {"a": 4.186, "b": 5.393, "c": 9.367}, "sites": [["Sr", "1a", 0, 0, 0], ["Ca", "1g", 0, 0.5, 0.5], ["Zn", "1d", 0.5, 0, 0.5], ["Zn", "1f", 0.5, 0.5, 0], ["Zn", "2q", 0, 0, 0.3393], ["Zn", "2r", 0, 0.5, 0.1737], ["Zn", "4v", 0.5, 0.2522, 0.2543]], "relaxed_in": "r²SCAN", "before_relaxation": {"source": "a calculated one from the Alexandria database", "space_group": "Pmmm", "cell": {"a": 4.283, "b": 5.47, "c": 9.426}, "sites": [["Sr", "1a", 0, 0, 0], ["Ca", "1g", 0, 0.5, 0.5], ["Zn", "1d", 0.5, 0, 0.5], ["Zn", "1f", 0.5, 0.5, 0], ["Zn", "2q", 0, 0, 0.34], ["Zn", "2r", 0, 0.5, 0.1731], ["Zn", "4v", 0.5, 0.2523, 0.2542]]}}, "values": {"formation_energy_eV_per_atom": -0.249, "energy_above_hull_meV_per_atom": 12, "cohesive_energy_eV_per_atom": 1.8, "band_gap_eV": 0.0, "states_at_fermi_level_per_eV_per_atom": 0.32, "unenhanced_sommerfeld_coefficient_mJ_per_K2_per_mol_of_atoms": 0.75, "density_g_per_cm3": 6.14, "volume_Å3_per_atom": 17.62, "magnetic_order": "none", "dimensions_of_bonding": 3, "is_polar": false, "nearest_neighbours_Å": {"Zn–Zn": 2.58, "Ca–Zn": 3.06, "Sr–Zn": 3.15}, "neighbours": {"Sr": "18 Zn at 3.15 to 3.45 Å", "Ca": "18 Zn at 3.06 to 3.41 Å", "Zn1": "8 Zn (4 at 2.58 and 4 at 2.67 Å) and 4 Ca at 3.41 Å [icosahedron]", "Zn2": "8 Zn (4 at 2.65 and 4 at 2.73 Å) and 4 Sr at 3.41 Å [icosahedron]", "Zn3": "9 Zn (6 at 2.58 to 2.62 and 3 at 3.01 to 3.11 Å), 2 Ca at 3.09 Å and 1 Sr at 3.18 Å", "Zn4": "9 Zn (6 at 2.60 to 2.65 and 3 at 3.11 to 3.25 Å), 1 Ca at 3.06 Å and 2 Sr at 3.15 Å", "Zn5": "8 Zn at 2.60 to 2.73 Å, 2 Ca at 3.39 Å and 2 Sr at 3.45 Å [icosahedron]"}, "lowest_mixture_of_other_formulas": [{"formula": "CaZn5", "space_group": "P6/mmm", "share_of_atoms": 0.5, "formation_energy_eV_per_atom": -0.263, "structure_is_from": "the Materials Project"}, {"formula": "SrZn5", "space_group": "Pnma", "share_of_atoms": 0.5, "formation_energy_eV_per_atom": -0.26, "structure_is_from": "the Materials Project"}], "energy_above_that_mixture_meV_per_atom": 12}, "notes_on_the_results": {"notes": ["The relaxed crystal is itself among the listed phases, one from Alexandria.", "No lower state came from starting with parallel spins."]}, "run_times": {"relaxation_and_ground_state": ["The learned potential PET-MAD, first guess at the structure, which DFT may not use (12 atoms): 19 s on 4 vCPUs (AMD EPYC).", "r²SCAN single point, 4 runs (12 atoms): from 11 s (150 k-points, light settings) to 28 s (150 k-points, spin-polarised, light settings) on 4 vCPUs (AMD EPYC), summing to 71 s.", "r²SCAN single point (12 atoms, 432 k-points): 10 s on 16 vCPUs (AMD EPYC).", "r²SCAN relaxation, 2 runs (12 atoms, 5 steps): 13 s (180 k-points) and 19 s (432 k-points) on 16 vCPUs (AMD EPYC).", "r²SCAN single point with band energies (12 atoms, 210 k-points, bands at 210 k-points): 12 s on 16 vCPUs (AMD EPYC).", "Together these used 20 vCPU-minutes."]}}